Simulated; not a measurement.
{"formula": "PuRuSi", "space_group": "Pnma", "property": "electric field gradients and quadrupole couplings", "method": {"name": "r²SCAN", "program": "dft", "known_error": "In our tests on 74 crystals, none a known magnet or with a U, 83 quadrupole couplings lay typically 10% from the measured ones, but small ones can be far off, and in four salts with nearly degenerate d orbitals Fe's Mössbauer splittings were mostly 1.6 to 3 times too large."}, "notes": ["The gradients are for atoms at rest. Vzz is the tensor's principal value of largest size. A coupling is the size of eQVzz/h, for the isotope's tabulated quadrupole moment Q (Stone, IAEA, INDC(NDS)-0833, 2021).", "Spin–orbit coupling is left out, which can move the gradients at and beside Pu. In our tests it moved some heavy elements' by next to nothing, and Bi's in Bi₂Se₃ by over half.", "The gradients are those of the magnetic state, whose order, uneven filling of the orbitals or slight distortion can give a site a gradient or an asymmetry that the structure's symmetry forbids. Where it makes a site's atoms differ, the largest is given. An NQR line leaves out the hyperfine field of that order, which would split it.", "The remaining notes are on the crystal's structure and ground state.", "A partly filled 5f shell has several states in r²SCAN, and a calculation can end in one that is up to 0.1 eV per atom above the lowest, with another gap and another ranking of the magnetic orders. In our tests, r²SCAN's volumes for metals with moments on plutonium ran from 6% too small to 10% too large.", "The ground state's moments on plutonium are the spins alone, without the orbital moments that spin–orbit coupling brings. The real moments on plutonium, and their order, may be quite different, and in many such metals they vanish.", "DFT can miss strong correlation in the 5f bands of plutonium, so the real states at the Fermi level may be quite different.", "r²SCAN can give a metal moments that are too large, or that the real one lacks, and can choose the wrong order."], "caution": "Some of these results are doubtful; see the notes after them.", "values": {"sites": {"Pu": {"Vzz_1e21_V_per_m2": null}, "Ru": {"Vzz_1e21_V_per_m2": 3.74, "asymmetry": 0.43, "Vzz_axis": "at 18° to its shortest bond (to Si)", "isotope": "101Ru", "quadrupole_coupling_size_MHz": 41.6, "highest_NQR_line_MHz": 12.1}, "Si": {"Vzz_1e21_V_per_m2": -1.88, "asymmetry": 0.95}}}, "structure": {"cell": {"a": 7.298, "b": 4.356, "c": 6.709}, "sites": [["Pu", "4c", 0.0174, 0.25, 0.1713], ["Ru", "4c", 0.3605, 0.25, 0.9309], ["Si", "4c", 0.1933, 0.25, 0.6107]], "relaxed_in": "r²SCAN", "starting_structure": "a calculated one from the Open Quantum Materials Database"}, "ground_state": {"method": "r²SCAN", "program": "dft", "energy_above_hull_meV_per_atom": 0, "magnetic_order": "antiferromagnetic"}, "notes_on_the_results": {"notes": ["In 10²¹ V/m², Vzz comes out as −30.2 (asymmetry 0.33) at Pu. That isn't given as a value, since the f shell may be partly filled, and this calculation can't be relied on for which of its orbitals are filled.", "By Löwdin's projections, Ru's d orbitals hold 7.38 electrons, and dxy + dx²−y² − (dxz + dyz)/2 − dz² is +0.06, with z along the axis of Vzz. These counts move charge from anions to cations, so they compare only between sites with like neighbours, and to about 0.03 electron. A positive imbalance makes Vzz more positive, but uneven p orbitals, which aren't counted, often outweigh it.", "At Si, a coarser mesh of k-points may change the gradient by up to a quarter, or by 0.04 × 10²¹ V/m² where it is small.", "Where the asymmetry is near 1, Vzz's sign and axis say little.", "The remaining notes are on the crystal's structure and ground state.", "Learned potentials relaxed some other structures of this formula and put them higher, and DFT didn't calculate them, so one may still be lower."]}, "run_times": {"this_property": ["r²SCAN single point with electric field gradients, 2 runs (24 atoms, spin-polarised): 3.7 min (252 k-points) and 11 min (490 k-points) on 32 vCPUs.", "r²SCAN single point (24 atoms, 240 k-points, spin-polarised): 3.1 min on 32 vCPUs (AMD EPYC).", "Together these used 9.6 vCPU-hours."]}}